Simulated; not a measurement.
{"formula": "Yb3Cu4Si4", "space_group": "Immm", "property": "Bader charges", "method": {"name": "r²SCAN, with Bader's analysis of the density", "program": "our DFT code", "known_error": "In our tests on over 100 crystals, our DFT code's and VASP's mean charges of an element differed by 0.01 e in the median, and by about 0.3 e at most, in perchlorates, where our DFT code's match a calculation with all the electrons."}, "notes": ["Sites are numbered by element in the order of the structure's list, and are given only where an element's atoms differ by 0.05 e or more.", "A Bader charge is not an oxidation state: in a salt it's usually smaller, and in an alloy it also counts how the atoms share the space.", "Our own script averages the atoms' charges, and gives any maximum of the density on a bond between two like atoms of a non-metal or metalloid to those atoms.", "The values leave out spin–orbit coupling.", "The remaining notes are on the crystal's structure and ground state.", "r²SCAN binds trivalent Yb too weakly, by about 0.6 eV for each Yb atom beyond its usual error, and divalent YbCl₂ by 0.4, in our tests against measurement. It also puts Yb's filled 4f levels too high, which narrows the gap of a compound of divalent Yb or closes it.", "r²SCAN can give a metal moments that are too large, or that the real one lacks, and can choose the wrong order."], "caution": "Some of these results are doubtful; see the notes after them.", "structure": {"cell": {"a": 4.105, "b": 6.53, "c": 13.515}, "sites": [["Yb", "2a", 0, 0, 0], ["Yb", "4j", 0.5, 0, 0.3707], ["Cu", "8l", 0, 0.3096, 0.3303], ["Si", "4h", 0, 0.1819, 0.5], ["Si", "4i", 0, 0, 0.2173]], "relaxed_in": "r²SCAN", "starting_structure": "a calculated one from the Materials Project"}, "values": {"mean_charges_e": null}, "ground_state": {"method": "r²SCAN", "program": "our DFT code", "energy_above_hull_meV_per_atom": 22, "magnetic_order": "ferrimagnetic", "kind_of_order_is_decided_in_this_method": false}, "notes_on_the_results": {"notes": ["A run for this analysis departs from the ground state's: a moment differs by 0.75 μB. So one of the two isn't converged, or they are in different states. For that reason its figures, which follow, don't count as the crystal's values.", "Bader charges, in e, as each element's mean: Yb +1.45, Cu −0.31 and Si −0.78.", "Where an element's atoms differ, their charges by site are: Si1 −0.98 and Si2 −0.58.", "The atoms' regions have mean volumes, in Å³, of: Yb 14.8, Cu 14.5 and Si 19.7.", "The remaining notes are on the crystal's structure and ground state.", "The magnetic order is undecided, since the runs disagree on how the lowest states rank.", "Spin–orbit coupling takes the ground state's density of states at the Fermi level from 1.28 to 1.61 per eV per atom. So large a change may come from a sharp peak, and is then unreliable.", "Spin–orbit coupling takes the ground state's largest spin moment from 0.43 to 0.27 μB."]}, "run_times": {"this_property": ["Our DFT code, r²SCAN single point with Bader charges, with its SCF unconverged (22 atoms, 288 k-points, spin-polarised): 9.2 min on 16 vCPUs (AMD EPYC).", "Our DFT code, r²SCAN single point with Bader charges (22 atoms, 288 k-points, spin-polarised): 21 min on 32 vCPUs (AMD EPYC).", "Together these used 14 vCPU-hours."]}}